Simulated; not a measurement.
{"formula": "ZrSnF6", "space_group": "Cmme", "property": "effective masses", "method": {"name": "r²SCAN+rVV10 without spin–orbit coupling or phonons, as the bare bands' conductivity masses, averaged over each edge's carriers at 300 K", "program": "The DFT code and BoltzTraP2 26.3.1", "known_error": "In our tests against HSE06 with spin–orbit coupling, r²SCAN's mean masses were 8% off for the electrons of 12 semiconductors and 13% off for the holes of nine, which were mostly too light."}, "notes": ["The layers lie in the ab plane.", "A carrier's mass is the harmonic mean over directions.", "The distance to the next band is the least at one k-point, among the states within 0.1 eV of the edge.", "Spin–orbit coupling on its heavy atoms can change the masses markedly.", "Coordinates of k are in the reciprocal axes of the conventional cell.", "The remaining notes are on the crystal's structure and ground state.", "The gap of a halide in r²SCAN+rVV10 is typically 25 to 35% too narrow, by our tests."], "caution": "The crystal's structure or ground state is in some doubt; see the notes after the results.", "structure": {"cell": {"a": 7.385, "b": 11.405, "c": 5.23}, "sites": [["Zr", "4a", 0.25, 0, 0], ["Sn", "4g", 0, 0.25, 0.4847], ["F", "8m", 0, 0.0626, 0.8222], ["F", "16o", 0.1813, 0.1319, 0.2494]], "relaxed_in": "r²SCAN+rVV10", "starting_structure": "a guess, made by putting other elements into another crystal's structure, and relaxing or resizing it with learned potentials"}, "values": {"electron_mass_mₑ": 2.4, "electron_masses_by_direction_mₑ": {"along a": 0.95, "along b": 5.9, "along c": 48}, "electron_mass_within_layers_mₑ": 1.6, "electron_density_of_states_mass_mₑ": 6.7, "effective_density_of_conduction_states_at_300_K_per_cm3": 4.3e+20, "conduction_bottom_at": "zone-boundary point k = (0, 1, 0.5)", "distance_to_the_next_conduction_band_eV": 0.02, "hole_mass_mₑ": 1.7, "hole_masses_by_direction_mₑ": {"along b": 1.1, "along c": 1.4, "along a": 9.0}, "hole_mass_within_layers_mₑ": 1.9, "hole_density_of_states_mass_mₑ": 3.1, "effective_density_of_valence_states_at_300_K_per_cm3": 1.4e+20, "valence_top_at": "zone-boundary point k = (0, 1, 0.5)", "distance_to_the_next_valence_band_eV": 0.28}, "ground_state": {"method": "r²SCAN+rVV10", "program": "dft", "energy_above_hull_meV_per_atom": 7, "magnetic_order": "none"}, "notes_on_the_results": {"notes": ["The remaining notes are on the crystal's structure and ground state.", "The crystal lies 7 meV per atom above another structure of this formula, a measured one (COD 1567866) in space group P2/c."]}, "run_times": {"this_property": ["r²SCAN+rVV10 single point with band energies, 5 runs (16 atoms, 54 k-points): from 6 s (bands at 52 k-points) to 15 s (bands at 320 k-points) on 16 vCPUs (AMD EPYC), summing to 61 s.", "r²SCAN+rVV10 single point with band energies (16 atoms, 54 k-points, bands at 1 k-point): 8 s on 4 vCPUs (AMD EPYC).", "BoltzTraP2, band interpolation and Boltzmann transport (16 atoms, 5 bands, 550 irreducible k-points): 8 s on 4 vCPUs (AMD EPYC).", "Together these used 17 vCPU-minutes."]}}